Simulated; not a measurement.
{"formula": "SrCaYBiO6", "space_group": "P-4n2", "property": "effective masses", "method": {"name": "r²SCAN without spin–orbit coupling or phonons, as the bare bands' conductivity masses, averaged over each edge's carriers at 300 K", "program": "The DFT code and BoltzTraP2 26.3.1", "known_error": "In our tests against HSE06 with spin–orbit coupling, r²SCAN's mean masses were 8% off for the electrons of 12 semiconductors and 13% off for the holes of nine, which were mostly too light."}, "notes": ["A carrier's mass is the harmonic mean over directions.", "The distance to the next band is the least at one k-point, among the states within 0.1 eV of the edge.", "Spin–orbit coupling on its heavy atoms can change the masses markedly.", "The remaining notes are on the crystal's structure and ground state.", "The gap in r²SCAN is typically 20 to 30% too narrow, by our tests."], "structure": {"cell": {"a": 5.843, "c": 8.511}, "sites": [["Sr", "2c", 0, 0.5, 0.25], ["Ca", "2d", 0, 0.5, 0.75], ["Y", "2a", 0, 0, 0], ["Bi", "2b", 0, 0, 0.5], ["O", "4e", 0, 0, 0.256], ["O", "8i", 0.1659, 0.3162, 0.5116]], "relaxed_in": "r²SCAN", "starting_structure": "a calculated one from the Materials Project"}, "values": {"electron_mass_mₑ": 0.57, "electron_masses_by_direction_mₑ": {"in the ab plane": 0.58, "along c": 0.54}, "electron_density_of_states_mass_mₑ": 0.88, "effective_density_of_conduction_states_at_300_K_per_cm3": 2.1e+19, "conduction_bottom_at": "M", "distance_to_the_next_conduction_band_eV": 0.0, "hole_mass_mₑ": 2.5, "hole_masses_by_direction_mₑ": {"in the ab plane": 2.0, "along c": 4.5}, "hole_density_of_states_mass_mₑ": 7.6, "effective_density_of_valence_states_at_300_K_per_cm3": 5.3e+20, "valence_top_at": "Γ", "distance_to_the_next_valence_band_eV": 0.0}, "ground_state": {"method": "r²SCAN", "program": "dft", "energy_above_hull_meV_per_atom": 70, "magnetic_order": "none"}, "notes_on_the_results": {"notes": ["Two bands meet at the conduction bottom, to within 5 meV.", "Two bands meet at the valence top, to within 5 meV.", "The remaining notes are on the crystal's structure and ground state.", "Another structure of this formula, one from the Materials Project in space group P-1, lies 67 meV per atom below the crystal."]}, "run_times": {"this_property": ["r²SCAN single point with band energies, 3 runs (20 atoms, 36 k-points): from 12 s (bands at 1 k-point) to 28 s (bands at 30 k-points) on 4 vCPUs (AMD EPYC), summing to 57 s.", "r²SCAN single point with band energies, 4 runs (20 atoms, 36 k-points): from 22 s (bands at 243 k-points) to 49 s (bands at 207 k-points) on 16 vCPUs, summing to 2.4 min.", "BoltzTraP2, band interpolation and Boltzmann transport (20 atoms, 9 bands, 460 irreducible k-points): 28 s on 4 vCPUs (AMD EPYC).", "Together these used 44 vCPU-minutes."]}}